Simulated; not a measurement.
{"formula": "C14H42CdN4O16", "space_group": "C2", "property": "Bader charges", "method": {"name": "r²SCAN+rVV10, with Bader's analysis of the density", "program": "our DFT code", "known_error": "In our tests on over 100 crystals, our DFT code's and VASP's mean charges of an element differed by 0.01 e in the median, and by about 0.3 e at most, in perchlorates, where our DFT code's match a calculation with all the electrons."}, "notes": ["Sites are numbered by element in the order of the structure's list, and are given only where an element's atoms differ by 0.05 e or more.", "A Bader charge is not an oxidation state: in a salt it's usually smaller, and in an alloy it also counts how the atoms share the space.", "Our own script averages the atoms' charges, and gives any maximum of the density on a bond between two like atoms of a non-metal or metalloid to those atoms.", "The remaining notes are on the crystal's structure and ground state.", "The gap in r²SCAN+rVV10 is typically 20 to 30% too narrow, by our tests."], "values": {"mean_charges_e": {"N": -1.24, "H": 0.35, "Cd": 1.34, "C": 0.64, "O": -1.25}, "charges_of_unlike_sites_e": {"N1": -1.13, "N2": -1.34, "H1": 0.02, "H2": 0.43, "H3": 0.05, "H4": 0.04, "H5": 0.64, "H6": 0.42, "H7": 0.04, "H8": 0.64, "H9": 0.62, "H10": 0.01, "H11": 0.61, "H12": 0.62, "H13": 0.05, "H14": 0.63, "H15": 0.02, "H16": 0.51, "H17": 0.09, "H18": 0.6, "H19": 0.63, "H20": 0.62, "H21": 0.03, "C1": -0.03, "C2": 0.37, "C3": 1.53, "C4": 0.55, "C5": 1.73, "C6": -0.03, "C7": 0.37, "O1": -1.26, "O2": -1.26, "O3": -1.25, "O4": -1.2, "O5": -1.25, "O6": -1.29, "O7": -1.26, "O8": -1.24}, "mean_basin_volumes_Å3": {"N": 12.5, "H": 3.9, "Cd": 14.8, "C": 6.9, "O": 17.5}}, "structure": {"cell": {"a": 14.964, "b": 10.366, "c": 7.905, "beta": 97.14}, "sites": [["N", "4c", 0.0062, 0.0058, 0.2784], ["N", "4c", 0.2186, 0.1218, 0.7885], ["H", "4c", 0.0048, 0.2443, 0.1366], ["H", "4c", 0.0078, 0.93, 0.6471], ["H", "4c", 0.0459, 0.2564, 0.3551], ["H", "4c", 0.0622, 0.319, 0.7208], ["H", "4c", 0.0651, 0.6496, 0.8102], ["H", "4c", 0.0707, 0.0342, 0.3142], ["H", "4c", 0.0804, 0.1105, 0.5781], ["H", "4c", 0.0625, 0.5353, 0.3059], ["H", "4c", 0.0963, 0.5374, 0.6965], ["H", "4c", 0.0792, 0.5011, 0.046], ["H", "4c", 0.0858, 0.7352, 0.5846], ["H", "4c", 0.1207, 0.802, 0.4294], ["H", "4c", 0.1541, 0.2889, 0.1315], ["H", "4c", 0.1777, 0.4365, 0.5112], ["H", "4c", 0.2039, 0.3684, 0.9673], ["H", "4c", 0.2225, 0.1438, 0.6627], ["H", "4c", 0.2194, 0.603, 0.966], ["H", "4c", 0.2621, 0.2361, 0.4169], ["H", "4c", 0.2404, 0.3857, 0.6761], ["H", "4c", 0.2422, 0.0924, 0.3963], ["H", "4c", 0.2578, 0.3705, 0.1795], ["Cd", "2a", 0, 0.9348, 0], ["C", "4c", 0.0147, 0.2411, 0.7348], ["C", "4c", 0.0574, 0.1112, 0.704], ["C", "4c", 0.1391, 0.0935, 0.8377], ["C", "4c", 0.1427, 0.4963, 0.1321], ["C", "4c", 0.1453, 0.7383, 0.096], ["C", "4c", 0.1924, 0.3731, 0.1008], ["C", "4c", 0.1999, 0.6151, 0.0938], ["O", "4c", 0.047, 0.5974, 0.7064], ["O", "4c", 0.0891, 0.7575, 0.9648], ["O", "4c", 0.1147, 0.8139, 0.55], ["O", "4c", 0.1235, 0.5003, 0.304], ["O", "4c", 0.1297, 0.0604, 0.9856], ["O", "4c", 0.1554, 0.8119, 0.2225], ["O", "4c", 0.195, 0.4495, 0.6334], ["O", "4c", 0.2155, 0.1729, 0.4318]], "relaxed_in": "r²SCAN+rVV10", "starting_structure": "a measured one from the Crystallography Open Database"}, "ground_state": {"method": "r²SCAN+rVV10", "program": "our DFT code", "energy_above_hull_meV_per_atom": 79, "magnetic_order": "none"}, "notes_on_the_results": {"notes": ["The remaining notes are on the crystal's structure and ground state.", "Its volume ends 5% smaller than in the measured structure from which it began. The calculation leaves out thermal and zero-point expansion."]}, "run_times": {"this_property": ["Our DFT code, r²SCAN+rVV10 single point with Bader charges (77 atoms, 64 k-points): 44 s on 16 vCPUs (AMD EPYC)."]}}